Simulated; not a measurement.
{"formula": "Y2W2O7", "space_group": "C2/m", "property": "a calculation that gave no result", "of": {"calculation": "a slab", "settings": {"faces": 3, "most_electrons": 3000, "hybrid_electrons": 1650, "states": true, "thickness": 12, "hybrid": true}, "face": "(1 1 0)", "cut": "2 of 2"}, "method": {"name": "a slab, for the crystal as relaxed in r²SCAN+U (U = 3 eV on W)", "program": "dft"}, "notes": ["The remaining notes are on the crystal's structure and ground state.", "The gap in r²SCAN+U may be too narrow, but a U on Mo or W can also open a gap in a crystal that is really a metal.", "The magnetic orders were compared without spin–orbit coupling, which is strong on W, and can change which is lowest.", "r²SCAN+U can choose the wrong magnetic order, or give one to a crystal that really has none."], "caution": "Some of these results are doubtful; see the notes after them.", "structure": {"cell": {"a": 12.416, "b": 7.274, "c": 7.307, "beta": 123.97}, "sites": [["Y", "2a", 0, 0, 0], ["Y", "2c", 0, 0, 0.5], ["Y", "4e", 0.25, 0.25, 0], ["W", "2b", 0, 0.5, 0], ["W", "2d", 0, 0.5, 0.5], ["W", "4f", 0.25, 0.25, 0.5], ["O", "4i", 0.1243, 0, 0.8749], ["O", "4i", 0.1628, 0, 0.3929], ["O", "4i", 0.4094, 0, 0.1522], ["O", "8j", 0.1199, 0.2929, 0.1621], ["O", "8j", 0.1309, 0.2753, 0.6039]], "relaxed_in": "r²SCAN+U (U = 3 eV on W)", "starting_structure": "a calculated one from the Alexandria database"}, "ground_state": {"method": "r²SCAN+U", "program": "dft", "energy_above_hull_meV_per_atom": 52, "magnetic_order": "antiferromagnetic", "kind_of_order_is_decided_in_this_method": false}, "notes_on_the_results": {"notes": ["Those differ slightly, which adds to the error of any difference between the runs, and can by itself fail a check.", "The slab of (1 1 0) gave no values. A run needed more time or memory than it was given.", "The remaining notes are on the crystal's structure and ground state.", "Another structure of this formula, one from the Materials Project in space group I4_1/a, lies 5 meV per atom below the crystal.", "The lowest calculated mixture of competing phases rests on the fitted energy of W, with which that metal's compounds are usually off by 0.1 eV for each of its atoms, and seldom by over 0.3. Alloys and other metal-rich compounds of W are left out in r²SCAN+U, and one of them might lower the mixture.", "The magnetic order is undecided, since the lowest states are too close to rank with confidence.", "In its magnetic order, a distortion shifts atoms by up to 0.05 Å, which is averaged out in the structure that is given.", "The ground state's band edges weren't searched for again with spin–orbit coupling, so its gap with that may be too wide."]}, "run_times": {"this_calculation": ["The learned potential PET-OMat, first guess at the structure, which DFT may not use (44 atoms): 8 s on 4 vCPUs (AMD EPYC).", "The learned potential PET-OMat, screening and relaxations of candidate slabs, 6 runs: from 12 s (at most 96 atoms) to 7.7 min (at most 96 atoms, 7 faces) on 16 vCPUs, summing to 27 min.", "r²SCAN+U single point, 11 runs (spin-polarised): from 23 s (44 atoms, 3×3×3 k-mesh) to 17 min (132 atoms, 6 k-points, cell with vacuum) on 16 vCPUs, summing to 59 min.", "r²SCAN+U relaxation in a fixed cell, 5 runs (spin-polarised): from 1.9 min (44 atoms, 28 k-points, 7 steps) to 22 min (88 atoms, 6 k-points, cell with vacuum, 19 steps) on 16 vCPUs (Intel Xeon), summing to 55 min.", "r²SCAN+U single point, 3 runs (132 atoms, spin-polarised, cell with vacuum): from 22 min (6 k-points) to 3.5 h (40 k-points) on 32 vCPUs (Intel Xeon), summing to 4.4 h.", "r²SCAN+U single point (88 atoms, 9 k-points, spin-polarised, cell with vacuum): 34 min on 16 vCPUs (Intel Xeon).", "r²SCAN+U single point, with its SCF unconverged, 2 runs (132 atoms, 6 k-points, spin-polarised, cell with vacuum): 48 to 72 min each on 32 vCPUs (Intel Xeon).", "r²SCAN+U single point, out of memory (132 atoms, 6 k-points, spin-polarised, cell with vacuum): 12 s on 32 vCPUs (Intel Xeon).", "r²SCAN+U single point with band energies (44 atoms, 15 k-points, bands at 1 k-point, spin-polarised): 30 s on 16 vCPUs (Intel Xeon).", "HSE06 single point with band energies, 2 runs (44 atoms, 15 k-points, bands at 2 k-points, spin-polarised): 64 s to 2.8 min each on 32 vCPUs.", "PBEsol+U single point, 2 runs (44 atoms, 4 k-points, spin-polarised): 17 to 34 s each on 4 vCPUs (Intel Xeon 6975P-C).", "PBEsol+U search for the lowest filling of the orbitals (44 atoms, 4 k-points, spin-polarised, light settings): 4.2 min on 4 vCPUs (Intel Xeon 6975P-C).", "Together these used 255 vCPU-hours."]}}